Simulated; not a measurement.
{"formula": "CdAlSbSe", "space_group": "R3m", "property": "Pockels effect", "method": {"name": "r²SCAN perturbation theory for χ⁽²⁾, the Raman tensors and the Born charges, and r²SCAN+rVV10 finite displacements for the vibrations at Γ, in a clamped cell at 0 K and at low optical frequency", "program": "The DFT code, with our own scripts for combining those by Veithen, Gonze and Ghosez's formula", "known_error": "In our tests on three crystals whose gaps in r²SCAN are under 1.5 eV, CdSe's r was 0.9 times the measured one, GaAs's 1.4 times, and CuCl's had the wrong sign."}, "notes": ["r is in Voigt's notation, with x along a and z along c. Symmetry gives the entries that aren't listed, and all change sign in the inverted crystal.", "Each largest value is over all polarisations of the light and directions of the field. The field's sense, which isn't given, is the one that makes r positive, and its parts' signs follow that.", "A field E changes the refractive index n by −n³rE/2.", "The values leave out spin–orbit coupling.", "The remaining notes are on the crystal's structure and ground state.", "Without spin–orbit coupling, a narrow gap in r²SCAN+rVV10 of a compound of Sb, Te, Hg or Tl can be too wide as well as too narrow.", "With spin–orbit coupling a gap in r²SCAN+rVV10 is usually too narrow, so it needn't be nearer the real one than the gap without."], "structure": {"cell": {"a": 4.331, "c": 21.154}, "sites": [["Cd", "3a", 0, 0, 0], ["Al", "3a", 0, 0, 0.4951], ["Sb", "3a", 0, 0, 0.8693], ["Se", "3a", 0, 0, 0.3805]], "relaxed_in": "r²SCAN+rVV10", "starting_structure": "a calculated one, made by putting other elements into a structure from the Materials Project or the Crystallography Open Database and relaxing it with the learned potential PET-OMat"}, "values": {"largest_r_pm_per_V": 4.85, "largest_n3r_pm_per_V": 113, "largest_n3r_over_the_permittivity_along_the_field_pm_per_V": 10.5, "of_the_largest_r": {"light_polarised": "at θ = 64° from z and φ = −30° from x", "field": "at θ = 67° from z and φ = −30° from x", "electrons_part_pm_per_V": 4.56, "ions_part_pm_per_V": 0.29, "clamped_permittivity_along_the_field": 10.8, "vibrations_that_give_most": [{"frequency_cm-1": 324, "part_pm_per_V": -0.51, "kinetic_energy": "83% on Al and 17% on Sb"}, {"frequency_cm-1": 156, "part_pm_per_V": 0.45, "kinetic_energy": "65% on Se and 34% on Cd"}, {"frequency_cm-1": 149, "part_pm_per_V": 0.29, "kinetic_energy": "49% on Cd and 46% on Se"}]}, "r_pm_per_V": {"r51": -2.85, "r22": -2.74, "r13": -2.71, "r33": 1.57}, "electrons_parts_pm_per_V": {"r51": -2.56, "r22": -2.77, "r13": -2.58, "r33": 2.36}, "ions_parts_pm_per_V": {"r51": -0.3, "r22": 0.03, "r13": -0.13, "r33": -0.79}, "refractive_indices_for_light_polarised": {"across c": 2.85, "along c": 2.864}}, "ground_state": {"method": "r²SCAN+rVV10", "program": "dft", "energy_above_hull_meV_per_atom": 0, "magnetic_order": "none"}, "notes_on_the_results": {"notes": ["The electrons' response keeps r²SCAN's own gap, which is about 0.9 eV on its k-mesh, though a mesh can miss the band edges. The cell is clamped, as above its acoustic resonances, so the part that a piezoelectric strain adds is left out.", "The product n³r is largest for about the same light and field as r.", "The ratio of n³r to the clamped permittivity along the field is largest for about the same light and field as r."]}, "run_times": {"this_property": ["r²SCAN DFPT Raman tensors and χ⁽²⁾ with their ground state, 2 runs (4 atoms): 3.1 min (6×6×6 k-mesh, 8×8×8 k-mesh for the field's response in a reduced basis) and 7.4 min (7×7×7 k-mesh, 10×10×10 k-mesh for the field's response in a reduced basis) on 16 vCPUs (AMD EPYC).", "r²SCAN+rVV10 finite-difference Γ-point phonons with their ground state (4 atoms, 196 k-points): 50 s on 16 vCPUs (AMD EPYC).", "r²SCAN DFPT permittivity and Born charges with their ground state (4 atoms, 196 k-points, 3,872-point k-mesh for the field's response in a reduced basis): 4.2 min on 16 vCPUs (AMD EPYC).", "Together these used 4.2 vCPU-hours."]}}